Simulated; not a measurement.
{"formula": "SrCmVO4", "space_group": "Aem2", "property": "effective masses", "method": {"name": "r²SCAN+U without spin–orbit coupling or phonons, as the bare bands' conductivity masses, averaged over each edge's carriers at 300 K", "program": "The DFT code and BoltzTraP2 26.3.1"}, "notes": ["A carrier's mass is the harmonic mean over directions.", "The distance to the next band is the least at one k-point, among the states within 0.1 eV of the edge.", "A density-of-states mass is that of one band with both spins which would hold as many carriers.", "The moments are held in their order, which a real crystal may have lost at 300 K. Another order, even of nearly the same energy, can halve or double a heavy mass.", "These masses can depend strongly on the U, and with the same U two codes differed by a quarter in one of our tests. Real carriers in such a crystal may hop as small polarons, which are left out.", "In reality an actinide's 5f bands are much changed by spin–orbit coupling and by correlation, which are left out, so the figures for any edge that is made of them are only a rough guide.", "Coordinates of k are in the reciprocal axes of the conventional cell.", "The remaining notes are on the crystal's structure and ground state.", "Nearly all the compounds of Cm from which the hull is built are copies of like elements' compounds, so a missing competing phase is likelier than usual.", "In our tests on oxides, the gap in r²SCAN with a U missed measured ones by 0.5 eV on average, and was about as often too wide as too narrow.", "r²SCAN+U can choose the wrong magnetic order, or give one to a crystal that really has none."], "caution": "Some of these results are doubtful; see the notes after them.", "values": {"electron_mass_mₑ": 2.4, "electron_masses_by_direction_mₑ": {"along a": 1.4, "along b": 2.1, "along c": 34}, "electron_density_of_states_mass_mₑ": 3.2, "effective_density_of_conduction_states_at_300_K_per_cm3": 1.4e+20, "conduction_bottom_at": "near k = (0.35, 0, 1)", "distance_to_the_next_conduction_band_of_its_spin_eV": 0.05, "distance_to_the_conduction_bottom_of_the_other_spin_eV": 0.56, "hole_mass_mₑ": 3.9, "hole_masses_by_direction_mₑ": {"along a": 2.4, "along b": 3.1, "along c": 27}, "hole_density_of_states_mass_mₑ": 6.1, "effective_density_of_valence_states_at_300_K_per_cm3": 3.8e+20, "valence_top_at": "zone-boundary point k = (0, 0, 1)", "distance_to_the_next_valence_band_of_its_spin_eV": 0.0, "distance_to_the_valence_top_of_the_other_spin_eV": 1.73}, "structure": {"cell": {"a": 5.581, "b": 5.412, "c": 12.285}, "sites": [["Sr", "4c", 0.24, 0.25, 0], ["Cm", "4c", 0.2714, 0.25, 0.286], ["V", "4c", 0.2506, 0.25, 0.643], ["O", "4a", 0, 0, 0.1667], ["O", "4b", 0.5, 0, 0.1356], ["O", "4c", 0.2154, 0.25, 0.4695], ["O", "4c", 0.3121, 0.25, 0.8091]], "relaxed_in": "r²SCAN+U (U = 1 eV on V)", "starting_structure": "a guess, made by putting other elements into another crystal's structure, with its cell estimated from like compounds, by learned potentials and a fit to DFT's volumes"}, "ground_state": {"method": "r²SCAN+U", "program": "dft", "energy_above_hull_meV_per_atom": 0, "magnetic_order": "ferrimagnetic"}, "notes_on_the_results": {"notes": ["The gap of these bands, 0.94 eV, is well under HSE06's, 2.47, so their edges may be other states than the real ones, or have other shapes."], "on_the_method": {"known_error": "We have no test on magnets or on bands as narrow as its holes', whose masses depend strongly on the functional and the U, and whose real carriers often hop as small polarons."}}, "run_times": {"this_property": ["r²SCAN+U single point with band energies, 7 runs (14 atoms, 240 k-points, spin-polarised): from 45 s (bands at 2 k-points) to 2.4 min (bands at 320 k-points) on 16 vCPUs, summing to 12 min.", "BoltzTraP2, band interpolation and Boltzmann transport (14 atoms, 5 bands, 755 irreducible k-points): 25 s on 4 vCPUs (Intel Xeon).", "Together these used 3.1 vCPU-hours."]}}